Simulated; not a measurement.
{"formula": "UCoSiC", "space_group": "P4/nmm", "property": "orbital make-up of the electronic states", "method": {"name": "r²SCAN, with Löwdin's projections of the states", "program": "our DFT code", "known_error": "In our tests on 61 crystals, our DFT code and VASP agreed within 0.05 eV on a centre and 1 point on a share nine times in ten, but another choice of orbitals often changes a share by 10 to 60% of itself, and typically moves a centre by 0.1 eV, or by 0.3 for an early metal's d and 0.7 for a metal's p."}, "notes": ["Our DFT code projects the states on free atoms' orbitals, made orthogonal by Löwdin's method, and our own script averages over energy, so counts and shares are approximate.", "A shell's centre is the mean energy of the middle 80% of its filled states, over all its element's atoms, and its marks are the means around their 10% and 90% points. Its count includes its share of the bonds, so a formally empty shell has one too.", "Energies are from the Fermi level, and states are counted down to −12 eV, or −17 for U 6d, Si 3p and C 2p. A shell may have gaps between its marks, so its centre is a mean and needn't be a level. Weight in a distant band can pull a mark far out, and the centre too.", "In reality the 5f states of U are much changed by spin–orbit coupling and by correlation, which are left out, so their figures are only a rough guide.", "Densities of states are of both spins, and are converged to about 5%, except beside narrow peaks and in dips. Those at the Fermi level are averaged over about 0.1 eV, so beside a steep edge they take in its tail.", "The rest of the states lies in shells that aren't named, such as most elements' outer s, or in no orbital, as between the atoms. Most metals' empty p shells aren't projected on, so their neighbours' counts and shares take in part of that weight.", "The d shell of U is wide enough to take in part of the neighbours' states, so its weight in the filled states and at the Fermi level can be too high.", "The remaining notes are on the crystal's structure and ground state.", "r²SCAN puts the magnetic metals Cr, Fe and Co too low in energy beside many of their compounds, so one that has been made can seem unstable, most of all where that element is among its competing phases.", "A partly filled 5f shell has several states in r²SCAN, and a calculation can end in one that is up to 0.1 eV per atom above the lowest, with another gap and another ranking of the magnetic orders. In our tests, r²SCAN's volumes for metals with moments on uranium ran from 4% too small to 7% too large. In our tests against measurement, r²SCAN bound uranium's carbides too weakly, by 0.05 to 0.3 eV per atom, and most where they have least carbon.", "DFT can miss strong correlation in the 5f bands of uranium, so the real states at the Fermi level may be quite different.", "r²SCAN can give a metal moments that are too large, or that the real one lacks, and can choose the wrong order."], "caution": "The crystal's structure or ground state is in some doubt; see the notes after the results.", "structure": {"origin_choice": 2, "cell": {"a": 3.691, "c": 8.081}, "sites": [["U", "2c", 0.25, 0.25, 0.335], ["Co", "2a", 0.75, 0.25, 0], ["Si", "2c", 0.25, 0.25, 0.8492], ["C", "2c", 0.25, 0.25, 0.618]], "relaxed_in": "r²SCAN", "starting_structure": "a calculated one from the Alexandria database"}, "values": {"filled_shells": {"U 6d": {"electrons_per_atom": 2.7, "centre_eV": null, "lower_mark_eV": null, "upper_mark_eV": -1.0}, "U 5f": {"electrons_per_atom": 2.7, "centre_eV": -1.11, "lower_mark_eV": -3.4, "upper_mark_eV": -0.3}, "Co 3d": {"electrons_per_atom": 8.0, "centre_eV": -2.15, "lower_mark_eV": -4.1, "upper_mark_eV": -0.9}, "Si 3p": {"electrons_per_atom": 2.6, "centre_eV": -4.13, "lower_mark_eV": null, "upper_mark_eV": -1.6}, "C 2p": {"electrons_per_atom": 3.1, "centre_eV": -3.06, "lower_mark_eV": -5.9, "upper_mark_eV": -1.6}}, "states_at_the_fermi_level_per_eV_per_atom": 0.12, "mean_states_per_eV_per_atom_in_ranges_from_the_fermi_level": {"−1.5 to 0 eV": 0.88, "−0.3 to 0 eV": 0.2, "0 to 0.3 eV": 1.07, "0 to 1.5 eV": 1.43}, "shares_at_the_fermi_level_percent": {"U 5f": 73, "Co 3d": 12, "U 6d": 6, "C 2p": 3, "Si 3p": 3, "the rest": 3}, "states_at_the_fermi_level_per_eV_per_atom_of_its_element": {"U 6d": 0.028, "U 5f": 0.34, "Co 3d": 0.056, "Si 3p": 0.013, "C 2p": 0.016}}, "ground_state": {"method": "r²SCAN", "program": "our DFT code", "energy_above_hull_meV_per_atom": 24, "magnetic_order": "antiferromagnetic"}, "notes_on_the_results": {"notes": ["Part of U 6d lies far down, among the s bands, which pull its lower mark down to −10.2 eV, and can pull its centre too, which comes out at −3.85 eV, so neither is given as a value.", "Part of Si 3p lies far down, among the s bands, which pull its lower mark down to −8.2 eV, so that isn't given as a value.", "Within 1.5 eV of the Fermi level the density of states, per eV and atom and averaged over about 0.1 eV, is highest (2.11) at +0.75 eV. Within 1.5 eV of the Fermi level it is lowest (0.10) at −0.05 eV.", "The remaining notes are on the crystal's structure and ground state.", "The ground state's moments on uranium are the spins alone, without the orbital moments that spin–orbit coupling brings. The real moments on uranium, and their order, may be quite different, and in many such metals they vanish.", "A distortion to a lower symmetry strains the crystal by up to 1.1% and shifts atoms by up to 0.03 Å, which is averaged out in the structure that is given.", "Spin–orbit coupling takes the ground state's density of states at the Fermi level from 0.12 to 0.24 per eV per atom."]}, "run_times": {"this_property": ["Our DFT code, r²SCAN single point with density of states (16 atoms, 250 k-points, 1,296-point k-mesh for the density of states, spin-polarised): 15 min on 16 vCPUs (Intel Xeon)."]}}